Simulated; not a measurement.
{"defect": "a vacancy of O", "passivant": "2 H", "place": "1.5 Å into the amorphous GeO₂ from interface 1, Ge(001) under GeO₂", "stack": "GeO₂ on Ge(001)", "series": ["the passivants of one O vacancy (at O134, a vacancy of O) in a stack of GeO₂ on Ge(001), by the passivant", "2 H at the O vacancy of amorphous GeO₂ in a stack of GeO₂ on Ge(001), by its depth at interface 1, Ge(001) under GeO₂"], "model": "The clean cell has 193 atoms and is 11.4 × 11.4 Å in the plane. It repeats 18 Å of Ge and 11 Å of amorphous GeO₂, with no vacuum. In the plane the Ge has r²SCAN's lattice constant (a = 5.677 Å). The film is one small, fully bonded network of about 3.6 g/cm³, which stands in for the glass. The channel's atoms with one, two and three bonds to O number 4, 4 and 0 at interface 1, and 1, 4 and 3 at interface 2. The cell is one of 48 networks that were annealed by switching bonds under a model of springs, with six H atoms on chosen sorts of site. The learned potential PET-MAD relaxed the lowest, and r²SCAN chose among eight for a low energy, a clean gap, a small field in the channel and a usual density. The cell was aged until 47 anneals and pushes with PET-MAD proposed nothing that r²SCAN put 0.01 eV lower. r²SCAN then relaxed its atoms and its period. A real interface has many local structures, and this is only one.", "method": "Plane-wave PAW DFT in our DFT code, with waves that fade out about a cutoff of 510 eV and end at 561, the one k-point (¼, ¼, ¼) and 0.01 eV of Gaussian smearing. The meta-GGA r²SCAN and the screened hybrid HSE06 each relaxed all the atoms, at a fixed lattice. The learned potential PET-MAD, which knows no charge, relaxed 48 starts of the bare defect and 54 with the passivant, and proposed their forms. Rough neutral single points, and then the relaxed states' orbitals, suggested which charges could be stable with the Fermi level between about -1.6 and 1.7 eV on HSE06's scale below. No charge past ±4 was tried, nor past ±2 in a cell that differs from the clean one only by an O atom or an added H. r²SCAN relaxed the likeliest forms, and any that were built by rule, with the charge +2 or 0 when bare and +2, +1, 0, −1 or −2 with the passivant. In each charge that the bare defect or the passivated one held, it also relaxed any new form among the lowest two that another learned potential found from those forms and 32 or more distortions. For the bare and the passivated defect that search had two rounds, whose starts and forms are counted together, repeats included. The second had more and other distortions, and handed up to twice as many forms to r²SCAN. HSE06 relaxed the lowest of them, and further starts. Each charge's lowest state was then solved again with a free spin and a search for lower electronic states. A charge counts only if it stays at the defect, and its periodic images are removed by this study's own solution of Komsa and Pasquarello's model for layered dielectrics. The single points are only of the charges that HSE06 holds. So small a cell can't show a shallow level. A layer's band edges are calculated apart, in the same functional on a k-mesh, and lined up by the potential at its inner atoms. They are the bulk material's, and lack a thin layer's confinement, though a monolayer's are those of the lone sheet. A crystal's have r²SCAN's shift from spin–orbit coupling, which nothing else has, and a glass's lie in the tails of its bands. No energy has vibrations or temperature.", "known_errors": "Against 10 measured activation energies of H₂'s reaction with dangling bonds and of the H's loss, with zero-point terms, HSE06 was 0.35 eV off on average (16% of their size). That missed our marks, but beat predicting no change between like cases. The others' mean misses were: HISS 0.36 eV (17%), r²SCAN 0.39 eV (18%). At the Si and Ge of a channel, its barriers counted from H₂ in the gas were on average 0.33 eV too low (21%), and its energies to free an H atom 0.48 eV too high (18%). Some of the measured barriers count from H₂ dissolved in the oxide, which could move that first error by 0.1 eV (6%) either way. Those are all in Si, SiGe, SiC or SiO₂, and no other material's, passivant's or step's energy was checked. r²SCAN's anharmonic X–H stretches were on average 2.6% from 12 measured ones, some of them on free surfaces. That failed our check, as it did no better between like cases than predicting no change. Against 10 measured levels of dangling bonds at Si and SiC under SiO₂, HSE06 was 0.58 eV off on average (28% of the gap). That failed our check, as it did no better between like cases than predicting no change. On Si its +1/0 levels were on average 0.31 eV too low (28%), and its 0/−1 levels 0.13 eV too high (12%). On SiC those of a C adatom over a second-layer C, which may not be the measured centre, were 2.01 eV too high (62%). Against 46 measured levels of main-group defects in bulk crystals, placed in the middle of such stacks' channels, HSE06 gave a value for 43, and was 0.13 eV off on average (7% of the gap). That missed our marks, but beat predicting no change between like cases. Against 24 measured levels of transition metals placed likewise, HSE06 was 0.18 eV off on average (13% of the gap). That passed our check. Against 9 measured levels in insulators, which are less surely assigned, HSE06 gave a value for 7, and was 0.54 eV off on average (8% of the insulator's calculated gap), mostly too low. That missed our marks, but beat predicting no change between like cases. Against 36 measured valence offsets at insulators, HSE06 was 0.73 eV off on average (36% of their size), mostly too low. That missed our marks, but beat predicting no change between like cases. HSE06's isotropic hyperfine couplings were a median of 22% from 9 measured ones. That missed our marks, but beat predicting no change between like cases. This stack's HSE06 barrier for holes from Ge into amorphous GeO₂, as a mean over its interfaces, is 0.64 eV (16%) under the median of 3 laboratories' measurements, which span 0.9 eV. A 4×4 k-mesh moved r²SCAN's formation energies of seven defects by up to 0.03 eV (about 1%) in a stack on Si that is 12 Å wide, and a Si vacancy's by 0.18 eV (about 5%) in one of 11 Å. The search for forms had one round unless the method says two, and it can miss a lower one, above all in a glass. After one round, a harder search put some charge over 0.1 eV lower in r²SCAN in 18 of 70 random defects, by 0.55 eV on average (19% of those formation energies) and up to 1.3. After two, a third round did so in 8 of 50 others, by 0.47 eV on average (23% of those formation energies) and up to 1.0. A state with fewer than two unpaired electrons had our DFT code's light search for lower electronic states, and its standard one lowered none of 180 such states. In 139 defects, VASP's r²SCAN levels on the same structures differed by 0.02 eV on average (0.8% of the first layer's HSE06 gap). In 73 cases drawn at random, a wider search from another seed found a passivated form over 0.1 eV lower in r²SCAN for 21, by up to 3.44 eV (74% of its binding energy). In 69 cases, VASP's r²SCAN binding energy on the same structures differed by 0.03 eV on average (0.5%).", "notes": ["In HSE06's charge +2 the passivant has left the vacancy's neighbours, and bonds only to O172 and O183. That charge's energies and levels are those of the open vacancy with the passivant beside it.", "In HSE06's charge +1 the passivant has left the vacancy's neighbours, and bonds only to O172 and O183. That charge's energies and levels are those of the open vacancy with the passivant beside it.", "The lone interstitial: In HSE06's charge +1 it brings the new bond O136–H194. In HSE06's charge −1 it brings the new bond O193–H194.", "Bare: Other charges were tried only in r²SCAN, which gave none that HSE06 took up. This cell can't show a shallow level.", "Bare: The defect may have further levels in its own layer's wider gap, since a charge whose orbital lies in the bands of Ge can't be kept on it here.", "With the passivant: The defect may have further levels in its own layer's wider gap, since a charge whose orbital lies in the bands of Ge can't be kept on it here.", "With the passivant: In charge +2 it lies 2.9 Å into the amorphous GeO₂ from interface 1, Ge(001) under GeO₂.", "With the passivant: In charge +1 it lies 2.9 Å into the amorphous GeO₂ from interface 1, Ge(001) under GeO₂.", "With the passivant: In charge 0 it lies 2.8 Å into the amorphous GeO₂ from interface 1, Ge(001) under GeO₂.", "With the passivant: At a level outside the gap of Ge, one of the two charges would in time give its carrier to those bands. It stays at the defect here, since this thin cell's gap is wider or its own atoms hold it."], "conventions": "Edges, levels and orbitals count from each functional's own valence edge of Ge, where that layer comes nearest to the bare defect, though a lone interstitial inside that layer counts from the edge at its own place. A built-in field makes that edge vary with depth, which moves any energy that changes the charge. A binding energy is what it takes to remove the passivant, and a reaction energy is negative where passivation gives energy off. An energy at an edge or at mid-gap has the Fermi level there in Ge, and each defect in its lowest held charge. Atoms keep their numbers in the clean stack, added ones follow those, and z runs across the layers. Each near atom is at its periodic image nearest the defect, so a bond may cross the cell's edge. An IAO charge is an atom's charge in our DFT code's intrinsic atomic orbitals.", "band_edges_eV": {"HSE06": {"Ge": {"valence": 0.0, "conduction": 0.67}, "amorphous GeO₂": {"valence": -3.51, "conduction": 1.68}}, "HISS": {"Ge": {"valence": 0.0, "conduction": 0.93}, "amorphous GeO₂": {"valence": -4.01, "conduction": 2.27}}, "TASK": {"Ge": {"valence": 0.0, "conduction": 0.73}, "amorphous GeO₂": {"valence": -3.09, "conduction": 2.14}}, "r²SCAN": {"Ge": {"valence": 0.0, "conduction": 0.26}, "amorphous GeO₂": {"valence": -2.84, "conduction": 1.1}}, "G₀W₀ from HSE06, in the bulk crystal, on HSE06's scale, with no like correction to the defect's levels": {"known_error": "G₀W₀'s edges aren't shown to be better than the hybrids'.", "Ge": {"valence": -0.51, "conduction": 0.27}}}, "binding_energy_eV": {"against 2 free H atoms": {"with both in charge 0": {"HSE06": 4.37, "HISS": 4.4, "r²SCAN": 4.5}, "at the valence edge": {"HSE06": 4.37, "HISS": 4.4, "r²SCAN": 4.5}, "at mid-gap": {"HSE06": 4.37, "HISS": 4.4, "r²SCAN": 4.5}, "at the conduction edge": {"HSE06": 4.37, "HISS": 4.4, "r²SCAN": 4.5}}, "against 2 separate atoms of interstitial H, as found at one place 5.0 Å into the amorphous GeO₂": {"at the valence edge, where HSE06 gives that the charge +1": {"HSE06": -0.22, "r²SCAN": 0.25}, "at mid-gap, where HSE06 gives that the charge +1": {"HSE06": 0.45, "r²SCAN": 0.51}, "at the conduction edge, where HSE06 gives that the charge −1": {"HSE06": 0.09, "r²SCAN": 0.44}}}, "reaction_energy_at_mid-gap_eV": {"exchanging atoms with H₂ molecules": {"HSE06": 0.16, "HISS": 0.13, "r²SCAN": 0.17}}, "effect on the gap of Ge": {"bare, it is neutral across the gap; with the passivant, it is neutral across the gap": ["HSE06", "HISS", "TASK", "r²SCAN"]}, "lowest_held_charges_as_the_Fermi_level_rises_through_that_gap": {"bare": {"HSE06": ["0"], "HISS": ["0"], "TASK": ["0"], "r²SCAN": ["0"]}, "passivated": {"HSE06": ["0"], "HISS": ["0"], "TASK": ["0"], "r²SCAN": ["0"]}}, "charge_transition_levels_eV": {"bare": "No deep level was found.", "passivated": {"+2/+1, which are never the lowest together in HSE06": {"HSE06": 0.16, "HISS": 0.21, "TASK": -0.06, "r²SCAN": -0.03}, "+2/0": {"HSE06": -0.12, "HISS": -0.07, "TASK": -0.46, "r²SCAN": -0.31}, "+1/0, which are never the lowest together in HSE06": {"HSE06": -0.39, "HISS": -0.36, "TASK": -0.85, "r²SCAN": -0.58}}}, "agreement_of_the_functionals": {"spread_of_the_binding_energy_at_mid-gap": "0.13 eV, or 3% of HSE06's binding energy", "all_give_the_reaction_with_the_elements_one_sign": true}, "bare_at_mid-gap_in_HSE06": [{"charge": "0", "net_spin_moment_mu_B": 0, "atoms": [{"atom": "Ge118", "bonds_angstrom": {"O135": 1.754, "O172": 1.755, "O139": 1.766, "Ge97": 2.506}, "bond_angles_degrees": [102.0, 105.3, 105.7, 106.3, 107.9, 128.4], "iao_charge": 1.29, "iao_charge_in_the_clean_stack": 1.67}, {"atom": "Ge97", "bonds_angstrom": {"O183": 1.786, "Ge93": 2.471, "Ge92": 2.486, "Ge118": 2.506}, "bond_angles_degrees": [93.3, 105.1, 108.1, 109.1, 116.6, 124.5], "iao_charge": 0.46, "iao_charge_in_the_clean_stack": 0.93}], "distances_across_the_defect_angstrom": {"Ge118–Ge97": 2.51}, "new_bonds_angstrom": {"Ge97–Ge118": 2.51}, "largest_move_of_a_host_atom_angstrom": {"within 5 Å": 0.47, "beyond": 0.25}, "included_correction_for_periodic_images_eV": 0.0}], "passivated_in_HSE06": [{"charge": "+2", "net_spin_moment_mu_B": 0, "atoms": [{"atom": "H194", "bonds_angstrom": {"O172": 0.973}, "iao_charge": 0.43}, {"atom": "H195", "bonds_angstrom": {"O183": 0.985}, "iao_charge": 0.4}, {"atom": "Ge118", "bonds_angstrom": {"O135": 1.731, "O139": 1.75, "O172": 1.912, "Ge97": 2.547}, "bond_angles_degrees": [96.0, 102.6, 104.6, 107.2, 109.0, 131.5], "iao_charge": 1.25, "iao_charge_in_the_clean_stack": 1.67}, {"atom": "Ge97", "bonds_angstrom": {"O183": 2.036, "Ge93": 2.479, "Ge92": 2.498, "Ge118": 2.547}, "bond_angles_degrees": [89.3, 103.2, 108.2, 111.8, 117.4, 125.5], "iao_charge": 0.36, "iao_charge_in_the_clean_stack": 0.93}], "distances_across_the_defect_angstrom": {"Ge118–Ge97": 2.55}, "new_bonds_angstrom": {"Ge97–Ge118": 2.55, "O172–H194": 0.97, "O183–H195": 0.99}, "largest_move_of_a_host_atom_angstrom": {"within 5 Å": 0.7, "beyond": 0.31}, "localised_orbitals": [{"eV": 0.54, "spin": "both", "filling": 0.0, "share_on_the_near_atoms": 0.46, "largest_shares": {"Ge97": 0.13, "Ge92": 0.07, "Ge118": 0.07, "Ge93": 0.05}}], "included_correction_for_periodic_images_eV": 0.46}, {"charge": "+1", "net_spin_moment_mu_B": 1, "atoms": [{"atom": "H194", "bonds_angstrom": {"O172": 0.973}, "iao_charge": 0.43}, {"atom": "H195", "bonds_angstrom": {"O183": 0.98}, "iao_charge": 0.39}, {"atom": "Ge118", "bonds_angstrom": {"O135": 1.751, "O139": 1.766, "O172": 1.964, "Ge97": 2.523}, "bond_angles_degrees": [90.8, 99.3, 105.4, 105.5, 107.5, 138.0], "iao_charge": 1.19, "iao_charge_in_the_clean_stack": 1.67}, {"atom": "Ge97", "bonds_angstrom": {"Ge93": 2.433, "Ge92": 2.466, "Ge118": 2.523}, "bond_angles_degrees": [107.1, 110.9, 120.9], "iao_charge": 0.13, "iao_charge_in_the_clean_stack": 0.93}, {"atom": "O183", "bonds_angstrom": {"H195": 0.98, "Ge121": 1.757}, "bond_angles_degrees": [104.3], "iao_charge": -0.79, "iao_charge_in_the_clean_stack": -0.81}], "distances_across_the_defect_angstrom": {"Ge118–Ge97": 2.52}, "new_bonds_angstrom": {"Ge97–Ge118": 2.52, "O172–H194": 0.97, "O183–H195": 0.98}, "broken_bonds_angstrom": {"Ge97–O183": 2.43}, "largest_move_of_a_host_atom_angstrom": {"within 5 Å": 0.62, "beyond": 0.32}, "hirshfeld_spins": {"Ge97": 0.41, "O183": 0.08, "Ge93": 0.07, "Ge118": 0.07}, "hyperfine_couplings_MHz": [{"atom": "Ge97", "isotope": "Ge-73", "isotropic": -338.1, "principal_values": [-376.6, -319.1, -318.4]}, {"atom": "O183", "isotope": "O-17", "isotropic": -164.1, "principal_values": [-181.5, -155.5, -155.3]}, {"atom": "Ge118", "isotope": "Ge-73", "isotropic": -59.5, "principal_values": [-63.3, -58.4, -57.0]}, {"atom": "Ge82", "isotope": "Ge-73", "isotropic": -20.1, "principal_values": [-25.7, -17.6, -17.1]}], "localised_orbitals": [{"eV": -0.32, "spin": "up", "filling": 1.0, "share_on_the_near_atoms": 0.45, "largest_shares": {"Ge97": 0.21, "Ge93": 0.05, "O183": 0.05, "Ge82": 0.05}}, {"eV": 0.67, "spin": "down", "filling": 0.0, "share_on_the_near_atoms": 0.52, "largest_shares": {"Ge97": 0.22, "Ge92": 0.07, "Ge118": 0.06, "Ge93": 0.06}}], "included_correction_for_periodic_images_eV": 0.14}, {"charge": "0", "net_spin_moment_mu_B": 0, "atoms": [{"atom": "H194", "bonds_angstrom": {"Ge118": 1.498}, "iao_charge": -0.06}, {"atom": "H195", "bonds_angstrom": {"O135": 0.98}, "iao_charge": 0.39}, {"atom": "Ge118", "bonds_angstrom": {"H194": 1.498, "O172": 1.758, "O139": 1.775, "Ge97": 2.435}, "bond_angles_degrees": [105.3, 106.1, 106.8, 109.1, 113.6, 115.3], "iao_charge": 1.03, "iao_charge_in_the_clean_stack": 1.67}, {"atom": "Ge97", "bonds_angstrom": {"O183": 1.777, "Ge118": 2.435, "Ge93": 2.454, "Ge92": 2.471}, "bond_angles_degrees": [95.9, 108.4, 109.1, 110.5, 115.3, 117.4], "iao_charge": 0.44, "iao_charge_in_the_clean_stack": 0.93}, {"atom": "O135", "bonds_angstrom": {"H195": 0.98, "Ge115": 1.732}, "bond_angles_degrees": [114.8], "iao_charge": -0.82, "iao_charge_in_the_clean_stack": -0.83}], "distances_across_the_defect_angstrom": {"Ge118–Ge97": 2.43}, "new_bonds_angstrom": {"Ge97–Ge118": 2.43, "Ge118–H194": 1.5, "O135–H195": 0.98}, "broken_bonds_angstrom": {"Ge118–O135": 3.22}, "largest_move_of_a_host_atom_angstrom": {"within 5 Å": 0.99, "beyond": 0.34}, "included_correction_for_periodic_images_eV": 0.0, "near_atoms_angstrom": {"H194": [-0.48, -0.44, -0.35], "Ge118": [0.69, -1.33, -0.06], "O135": [-0.78, 1.37, 0.9], "O139": [2.11, -0.46, 0.56], "H195": [-0.22, 1.72, 1.62], "Ge115": [-0.85, 2.37, -0.51], "O158": [-0.64, 1.49, -2.01], "O172": [0.25, -2.46, 1.21], "O188": [-2.91, -0.4, 0.43], "O141": [-2.05, -2.69, -0.9], "O155": [2.24, 2.32, 1.41], "Ge97": [1.47, -2.65, -1.95], "O144": [0.42, 3.57, -0.39], "O105": [0.17, 1.83, 3.27], "O189": [-1.96, 0.01, 3.2], "Ge131": [-3.42, -1.64, -0.62], "Ge119": [2.1, 3.39, 0.03], "H106": [0.73, 2.5, 3.67], "Ge107": [-1.19, 1.23, 4.18], "O183": [2.47, -3.77, -0.99], "Ge93": [2.71, -1.25, -3.54], "Ge92": [-0.21, -3.95, -3.2]}}], "hydrogen's_vibrations_in_r²SCAN": {"charge": "0", "stretches_with_only_that_bond's_atoms_moving_per_cm": [{"bond": "Ge118–H194", "length_angstrom": 1.498, "with_H": {"harmonic": 2304, "anharmonic_fundamental": 2243}, "with_D": {"harmonic": 1641, "anharmonic_fundamental": 1610}}, {"bond": "O135–H195", "length_angstrom": 0.983, "with_H": {"harmonic": 3370, "anharmonic_fundamental": 3091}, "with_D": {"harmonic": 2454, "anharmonic_fundamental": 2306}}], "harmonic_modes_of_its_H_with_all_other_atoms_held_per_cm": [622, 654, 714, 1057, 2290, 3266], "their_zero_point_energy_eV": {"H": 0.533, "D": 0.377}}, "higher_forms_with_the_passivant": {"charge +2": {"r²SCAN": [{"eV_higher": 0.04, "net_spin_moment_mu_B": 0, "new_bonds_angstrom": {"Ge97–Ge118": 2.52, "O147–H194": 0.98, "O183–H195": 0.98}}, {"eV_higher": 0.09, "net_spin_moment_mu_B": 0, "new_bonds_angstrom": {"Ge97–Ge118": 2.51, "O158–H195": 0.97, "O183–H194": 0.99}}, {"eV_higher": 0.19, "net_spin_moment_mu_B": 0, "new_bonds_angstrom": {"Ge97–Ge118": 2.65, "O135–H194": 1.07, "O139–H195": 0.97}}, {"eV_higher": 0.31, "net_spin_moment_mu_B": 0, "new_bonds_angstrom": {"Ge97–Ge118": 2.64, "O139–H194": 0.97, "O172–H195": 0.98}}, {"eV_higher": 0.44, "net_spin_moment_mu_B": 0, "new_bonds_angstrom": {"O105–H195": 1.04, "Ge118–H194": 1.54}}, {"eV_higher": 0.52, "net_spin_moment_mu_B": 0, "new_bonds_angstrom": {"O105–H195": 0.97, "H106–O136": 0.99, "Ge118–H194": 1.57}, "broken_bonds_angstrom": {"O105–H106": 1.98}}]}, "charge +1": {"r²SCAN": [{"eV_higher": 0.3, "net_spin_moment_mu_B": 1, "new_bonds_angstrom": {"Ge97–H194": 1.74, "O105–H195": 1.37, "Ge118–H194": 1.72, "O135–H195": 1.07}}]}, "charge 0": {"HSE06": [{"eV_higher": 0.2, "net_spin_moment_mu_B": 0, "new_bonds_angstrom": {"Ge97–H194": 1.52, "Ge118–H195": 1.5}}], "r²SCAN": [{"eV_higher": 0.16, "net_spin_moment_mu_B": 0, "new_bonds_angstrom": {"Ge97–H194": 1.52, "Ge118–H195": 1.5}}, {"eV_higher": 0.19, "net_spin_moment_mu_B": 0, "new_bonds_angstrom": {"Ge97–H194": 1.52, "Ge118–H195": 1.49}}, {"eV_higher": 0.45, "net_spin_moment_mu_B": 0, "new_bonds_angstrom": {"Ge97–Ge118": 2.55, "O172–H194": 0.97, "O183–H195": 0.97}, "broken_bonds_angstrom": {"Ge97–O183": 2.72}}, {"eV_higher": 0.48, "net_spin_moment_mu_B": 0, "new_bonds_angstrom": {"Ge97–H194": 1.53, "Ge118–H195": 1.52}}, {"eV_higher": 1.12, "net_spin_moment_mu_B": 0, "new_bonds_angstrom": {"Ge92–H194": 1.59, "Ge97–H194": 1.85, "Ge118–H195": 1.5}, "broken_bonds_angstrom": {"Ge92–Ge97": 3.34}}, {"eV_higher": 1.65, "net_spin_moment_mu_B": 0, "new_bonds_angstrom": {"Ge84–Ge97": 2.76, "Ge97–H194": 1.53, "Ge118–H195": 1.5}, "broken_bonds_angstrom": {"Ge92–Ge97": 3.09}}]}}, "charges_tried_and_not_held_with_the_passivant": {"r²SCAN": {"−2": "the charge or a change of bonds went elsewhere in the stack"}}, "run_times": ["r²SCAN relaxation in our DFT code, 31 runs (192 to 194 atoms): 116 to 1,390 s each on 16 vCPUs (AMD EPYC, AMD EPYC 9755, Intel Xeon).", "search of the defect's forms with the learned potential PET-MAD, 7 runs (192 to 194 atoms): 188 to 737 s each on 16 vCPUs (AMD EPYC, Intel Xeon).", "r²SCAN single point with a search for lower states in our DFT code, 5 runs (192 to 194 atoms): 159 to 402 s each on 16 vCPUs (AMD EPYC, AMD EPYC 9755).", "r²SCAN rough single points on the proposed forms in our DFT code, 20 runs (192 to 194 atoms): 50 to 278 s each on 16 vCPUs (AMD EPYC, AMD EPYC 9755, Intel Xeon, Intel Xeon 6975P-C, Intel Xeon Platinum 8488C).", "r²SCAN relaxation in our DFT code, 3 runs (192 atoms): 17 to 19 s each on one H200.", "relaxations with a learned potential, and not DFT, 18 runs (192 to 194 atoms): 4 to 25 s each on one shared H100.", "HSE06 relaxation in our DFT code, 4 runs (193 to 194 atoms): 317 to 1,370 s each on 32 vCPUs (AMD EPYC, Intel Xeon).", "HSE06 single point with a search for lower states in our DFT code, 2 runs (192 to 193 atoms): 46 to 48 s each on one H200.", "HSE06 relaxation in our DFT code (192 atoms): 25 s on one H200.", "HISS single point with a search for lower states in our DFT code, 2 runs (192 to 193 atoms): 60 to 72 s each on one H200.", "TASK single point with a search for lower states in our DFT code, 2 runs (192 to 193 atoms): 150 to 209 s each on 16 vCPUs (AMD EPYC).", "r²SCAN relaxation in our DFT code, 43 runs (193 to 194 atoms): 12 to 34 s each on one H100.", "r²SCAN single point with a search for lower states in our DFT code, 6 runs (194 atoms): 12 to 15 s each on one H100.", "HSE06 relaxation in our DFT code, 4 runs (194 atoms): 20 to 35 s each on one H100.", "HSE06 single point with a search for lower states in our DFT code, 6 runs (194 atoms): 42 to 48 s each on one H100.", "HISS single point with a search for lower states in our DFT code, 3 runs (194 atoms): 56 to 60 s each on one H100.", "TASK single point with a search for lower states in our DFT code, 3 runs (194 atoms): 13 to 16 s each on one H100.", "r²SCAN displacements of hydrogen in our DFT code (194 atoms): 1,855 s on 16 vCPUs (Intel Xeon 6975P-C)."]}